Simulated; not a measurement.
{"title": "Later ligand exchange, on amorphous SiO₂ with 4.1 OH per nm²: first GeMe₄ binds at O–H and loses Me as CH₄; and in this step the grafted group loses Me as CH₄ to another O–H", "sort": "later ligand exchange", "process": "Steps of this sort occur in a precursor's half-cycle of atomic layer deposition. These molecules and this surface are one of many combinations that were calculated for comparison, and need not be a working process.", "equation": "O–H* + O–GeMe₃* → (O)₂GeMe₂* + CH₄", "notation": "A star marks what is bound to the surface. The atoms before a grafted atom count the surface's hydrogens that its ligands have taken, and it may be bonded to more. Me is methyl.", "surface": "amorphous SiO₂ with 4.1 OH per nm², carrying the product of O–H* + GeMe₄ → O–GeMe₃* + CH₄. Its Ge atom is bonded to one O of the face's own", "molecules": ["GeMe₄, tetramethylgermane", "CH₄, methane"], "series": [{"series": "on amorphous SiO₂ with 4.1 OH per nm²: first MMe₄ binds at O–H and loses Me as CH₄; and in this step the grafted group loses Me as CH₄ to another O–H", "what_changes": "the central atom M", "here": "Ge"}, {"series": "on amorphous SiO₂ with 4.1 OH per nm²: first GeL₄ binds at O–H and loses L as HL; and in this step the grafted group loses L as HL to another O–H", "what_changes": "the ligand L", "here": "Me"}], "method": {"slab": "The slab was cut from a glass that the learned potential PET-MAD-S 1.6 quenched from the melt, and that r²SCAN+rVV10 relaxed to zero stress. Its lower part is held, and the cut bonds there are capped with H or OH. That potential chose which silanols to condense, and annealed the top, and r²SCAN+rVV10 then chose among several forms. This is one patch of 1.5 nm² of one glass, whose sites differ from each other and from other patches'. It has strained small rings, and hollows about 5 Å deep. The first exchange was kept to silanols with another Si's within 3.2 Å, so that a second is in reach. For this record DFT relaxed all but the 34 held atoms of the slab's 113 (GeSi₂₉C₃H₂₀O₆₀), in a periodic cell of 12.05 by 12.04 Å at 91° (1.45 nm²) that is 27.5 Å high. Any DFT that went into making the slab beforehand, as for its lattice constants, was done in our DFT code, another plane-wave PAW code.", "dft": "Plane-wave PAW DFT in VASP 6.6.1, with a cutoff of 500 eV, the Γ point alone, Gaussian smearing of 0.01 eV and a dipole correction. Each gas is one molecule in a box, at the same cutoff. The PAW datasets are VASP's C_GW_new, Ge_d, H_GW, O_GW_new and Si, whose projectors are applied in real space on slabs. Structures were converged on r²SCAN+rVV10's own forces, to 0.03 eV/Å unless a doubt says otherwise, by our optimiser, in which a learned potential only chooses the next point. Each energy is then a single point from a fresh start, with its total moment held at a whole number. Where a closed shell on a slab had orbitals that polarise easily, or a narrow gap, a start with opposed moments was tried too, and a triplet if that won, if the gap was narrow or, in r²SCAN+rVV10, if one atom had filled and empty levels close together. A molecule with a small gap was tried at other total moments. Other methods began from r²SCAN+rVV10's moments, and on a slab kept an open shell's total. The lowest state is given, and that search can miss a lower one. The values in HSE06-D3(BJ), rev-vdW-DF2 and RPBE are such single points on r²SCAN+rVV10's structures, and not those methods' own minima or saddles. RPBE has no dispersion term, so can put a state that dispersion binds, as it does a large adsorbed molecule, far too high. Short launches in RPBE start each run, seed its spins, and print the charges of r²SCAN+rVV10's orbitals, which they then hold still. Their energies and forces, of which VASP can warn, aren't used.", "search": "Paths were searched with the potential PET-MAD (PET-MAD-S 1.6, learned from r²SCAN without spin), with D3(BJ) added. From 15 choices of reacting atoms it relaxed 224 poses with the bonds half made, tried to climb from 34 of them to saddles, and drove the bonds from 20 other starts, and found 51 paths, repeats included. The choices were of these sorts: at an OH bonded to one Si, with that group's own hydrogen; at an OH bonded to one Si, whose proton is passed on by an OH bonded to one Si. A second learned potential made 184 further searches for saddles. 10 of the lowest paths were then tried in DFT. The record gives one that runs downhill from the gas if there is one, and otherwise the lowest, preferring those without side reactions. Each saddle has a negative curvature in DFT, and was followed down on both sides. A lower path, or another reaction altogether, may exist.", "clusters": "A value “on a cluster” is the slab's in HSE06-D3(BJ), plus the named method's less HSE06-D3(BJ)'s on C3H14GeO2Si, which is cut from each structure around the reacting atoms, with H on its 4 cut bonds. A gas is its own cluster. Those runs are PySCF's, all-electron and scalar-relativistic (X2C), with density fitting and no counterpoise correction. The functionals are in x2c-TZVPPall with added diffuse functions, and the VV10 and rVV10 terms are evaluated on densities that were converged without them. CCSD(T) is on restricted Hartree–Fock orbitals in x2c-TZVPPall, with a frozen core, and without the empty natural orbitals that MP2 and HSE06 hardly fill. MP2 adds those orbitals and the step to x2c-QZVPPall with diffuse functions, without extrapolating. Whatever the cluster leaves out, such as most of a molecule's binding by dispersion, stays the hybrid's. As a test of the cut, the change from r²SCAN+rVV10 to HSE06-D3(BJ) in the barrier differs by 0.01 eV between cluster and slab, or 0% of that value. In six other cases, ωB97M-V's values on a cluster lay a mean 0.07 eV (6%) from its values on the whole slab in our DFT code, mostly binding more, and 0.19 eV (25%) for one adsorption.", "zero_point_terms": "They are harmonic, from the vibrations of 17 atoms at and around the reacting bonds, with all the others held. Each is for r²SCAN+rVV10's own states, and needn't suit a method whose value is between others. DFT's are from central differences of 0.03 Å, which soften the turning of an X–H, so that a free H₂'s or HF's reads up to about 200i cm⁻¹. "}, "known_errors": ["This sort of step missed our check against measurements. Against 4 measured apparent activation energies, of silanes with silica's OH and of water with Al–CH₃, with zero-point terms added, r²SCAN+rVV10 was off by 0.27 eV on average (31% of their mean size), and too low in 2. On the same structures the error was 0.26 eV (30%) in HSE06-D3(BJ), 0.28 eV (33%) in rev-vdW-DF2, 0.48 eV (56%) in RPBE. Of 5 differences over 0.3 eV between those cases, r²SCAN+rVV10 had the right sign in 3, and was off by 0.45 eV (55%) on average. One reference was measured in supercritical CO₂, and one is our slope through two measured rates. No barrier of a metal precursor, or on a nitride, was checked. As a rough test of energies, one molecule's ligand exchanges in r²SCAN+rVV10 released this share of a whole cycle's measured heat, which includes the film's condensation: 72% for Al₂O₃. These checks, and any counts of repeated searches, are from calculations in our DFT code, another code. On our DFT code's structures for 81 cases, VASP's barriers and energies differed from that code's by a mean 0.016 eV in r²SCAN+rVV10 (1.4% of their mean size), by 0.009 eV or less in HSE06-D3(BJ) and RPBE (under 1%), and by 0.031 eV in rev-vdW-DF2 (3%). In the 38 quickest of 64 cases that were repeated whole, r²SCAN+rVV10's values differed by a median 0.013 eV (1%). But three of those searches ended with another path or site, and had values up to fourfold, or 1.5 eV, apart.", "In 97 random steps of this kind, searched with one potential, a second search with twice the tries found a path more than 0.1 eV lower, or one with no barrier, in 16, where barriers averaged 0.9 eV. Three slower ones hadn't ended, and neither search can find a mechanism that wasn't among its routes.", "In our DFT code, a finer k-mesh moved barriers and reaction energies by under 0.01 eV on average (under 1%), and by 0.17 eV at most.", "Energies are electronic ones, extrapolated to no smearing, with no zero-point, thermal or entropy terms and no spin–orbit coupling. They hold for this slab and coverage, and the slab's size wasn't varied for this case."], "reacting_bonds": {"site_and_mechanism": "at an OH bonded to one Si, with that group's own hydrogen", "bonds_to_form": ["H97–C102", "Ge101–O96"], "bonds_to_break": ["O96–H97", "Ge101–C102"]}, "outcome": "One saddle was found on the path.", "values": [{"quantity": "barrier", "definition": "The energy of the saddle less that of the surface before the step. The path itself starts 0.12 eV above the latter, and no barrier between those two was calculated.", "eV": {"r²SCAN+rVV10": 2.12, "CCSD(T) on a cluster": 2.41, "HSE06-D3(BJ)": 2.27, "rev-vdW-DF2": 2.02, "RPBE": 2.09, "ωB97M-V on a cluster": 2.3}, "agreement": "The slab's 3 methods with dispersion span 0.25 eV, or 12% of r²SCAN+rVV10's value.", "zero_point_term_to_add_eV": {"r²SCAN+rVV10": -0.05}}, {"quantity": "reverse barrier", "definition": "The energy of the saddle less that of the path's end.", "eV": {"r²SCAN+rVV10": 2.47, "CCSD(T) on a cluster": 2.74, "HSE06-D3(BJ)": 2.52, "rev-vdW-DF2": 2.31, "RPBE": 2.42, "ωB97M-V on a cluster": 2.6}, "agreement": "The slab's 3 methods with dispersion span 0.21 eV, or 9% of r²SCAN+rVV10's value.", "zero_point_term_to_add_eV": {"r²SCAN+rVV10": -0.01}}, {"quantity": "reaction energy", "definition": "The energy of the products apart less that of the surface before the step. It's negative where the step releases energy. The surface after was relaxed from this path's end, and may not be in its lowest form.", "eV": {"r²SCAN+rVV10": -0.22, "CCSD(T) on a cluster": -0.21, "HSE06-D3(BJ)": -0.12, "rev-vdW-DF2": -0.19, "RPBE": -0.41, "ωB97M-V on a cluster": -0.18}, "agreement": "The slab's 3 methods with dispersion agree on the sign, and span 0.10 eV, or 45% of r²SCAN+rVV10's value. RPBE, without dispersion, has the same sign as r²SCAN+rVV10.", "zero_point_term_to_add_eV": {"r²SCAN+rVV10": -0.05}}, {"quantity": "reaction energy before anything leaves", "definition": "The energy of the path's end less that of the surface before the step.", "eV": {"r²SCAN+rVV10": -0.35, "CCSD(T) on a cluster": -0.33, "HSE06-D3(BJ)": -0.25, "rev-vdW-DF2": -0.3, "RPBE": -0.34, "ωB97M-V on a cluster": -0.3}, "agreement": "The slab's 3 methods with dispersion agree on the sign, and span 0.10 eV, or 29% of r²SCAN+rVV10's value. RPBE, without dispersion, has the same sign as r²SCAN+rVV10.", "zero_point_term_to_add_eV": {"r²SCAN+rVV10": -0.04}}, {"quantity": "desorption energy of what leaves", "definition": "The energy of the products apart less that of the path's end. It includes the surface's relaxation afterwards, and no barrier to it was searched for.", "eV": {"r²SCAN+rVV10": 0.12, "CCSD(T) on a cluster": 0.12, "HSE06-D3(BJ)": 0.13, "rev-vdW-DF2": 0.11, "RPBE": -0.07, "ωB97M-V on a cluster": 0.12}, "agreement": "The slab's 3 methods with dispersion agree on the sign, and span 0.02 eV, or 17% of r²SCAN+rVV10's value. RPBE, without dispersion, has the opposite sign to r²SCAN+rVV10.", "zero_point_term_to_add_eV": {"r²SCAN+rVV10": -0.01}}], "rate_constants": {"about": "log₁₀ of rates in s⁻¹ over one saddle at one site, by harmonic transition-state theory. Each takes its method's energies, and r²SCAN+rVV10's quantum vibrations of the atoms that the zero-point terms cover, with those under 50 cm⁻¹ raised to that. The spread is that of the methods with dispersion. It isn't the whole error, since tunnelling, other paths, anharmonic motion and the other atoms' entropy are left out. None is given where a barrier is too low for the theory, or from a molecule that the method binds by under 3kT. They haven't been checked against measurements, and aren't rates of growth or etching.", "tables": [{"of": "From the surface before the step over the saddle.", "rates": [{"celsius": 100, "log10_per_second": {"r²SCAN+rVV10": -16.0, "CCSD(T) on a cluster": -19.8, "HSE06-D3(BJ)": -18.0, "rev-vdW-DF2": -14.6, "RPBE": -15.6, "ωB97M-V on a cluster": -18.4}, "spread_in_decades": 5.2}, {"celsius": 200, "log10_per_second": {"r²SCAN+rVV10": -10.1, "CCSD(T) on a cluster": -13.1, "HSE06-D3(BJ)": -11.7, "rev-vdW-DF2": -9.0, "RPBE": -9.7, "ωB97M-V on a cluster": -12.0}, "spread_in_decades": 4.1}, {"celsius": 300, "log10_per_second": {"r²SCAN+rVV10": -6.2, "CCSD(T) on a cluster": -8.7, "HSE06-D3(BJ)": -7.6, "rev-vdW-DF2": -5.3, "RPBE": -5.9, "ωB97M-V on a cluster": -7.8}, "spread_in_decades": 3.4}, {"celsius": 400, "log10_per_second": {"r²SCAN+rVV10": -3.5, "CCSD(T) on a cluster": -5.7, "HSE06-D3(BJ)": -4.7, "rev-vdW-DF2": -2.8, "RPBE": -3.3, "ωB97M-V on a cluster": -4.9}, "spread_in_decades": 2.9}]}, {"of": "Backwards from the path's end over the saddle. The molecule can desorb instead, so this doesn't rank gases by how readily they react.", "rates": [{"celsius": 100, "log10_per_second": {"r²SCAN+rVV10": -22.9, "CCSD(T) on a cluster": -26.6, "HSE06-D3(BJ)": -23.6, "rev-vdW-DF2": -20.8, "RPBE": null, "ωB97M-V on a cluster": -24.7}, "spread_in_decades": 5.8}]}]}, "notes": ["A separate search over sites and conformers found no product of this equation alone that lies more than 0.05 eV below this path's.", "HSE06-D3(BJ)'s exact exchange is on VASP's coarser grid (PRECFOCK = Fast). "], "states": {"about": "All of these are r²SCAN+rVV10's, unless a key names another method. An atom's number is its place in the cell, and a bonded neighbour is any atom within about 1.3 times the sum of the covalent radii, which at a saddle can be a mere contact. Energies count from the surface before the step, with any arriving gas far away. An imaginary wavenumber is from DFT's curvature along a direction that the optimiser's model gave, so its size is roughly a lower limit. A slab's gap and edges are those of the whole thin slab at its k-points, surface states and underside included, so they aren't the material's own. Where a molecule has no bound empty level, its LUMO is a state of its box. The dipole is the whole cell's, and is positive where its positive end is on top. Bader's charges are from VASP's smooth valence density, in basins that critic2 found, and in tests lay up to 0.23 e from those of our DFT code (about 6% of Si's, and 10% of H's). ", "in_order": [{"state": "the surface before the step", "is": "a minimum", "energy_eV": 0.0, "lengths_Å": {"H97–C102": 3.13, "Ge101–O96": 4.14, "O96–H97": 0.98, "Ge101–C102": 1.93}, "bonded_neighbours_Å": {"O96": "H97 0.98, Si72 1.63", "H97": "O96 0.98", "Ge101": "O100 1.84, C102 1.93, C106 1.93, C110 1.94", "C102": "H104 1.09, H103 1.09, H105 1.09, Ge101 1.93"}, "bader_charges_e": {"O96": -1.5, "H97": 0.7, "Ge101": 1.74, "C102": -0.26}, "gap_eV": {"r²SCAN+rVV10": 5.83, "HSE06-D3(BJ)": 6.65}, "band_edges_from_the_vacuum_eV": {"r²SCAN+rVV10": {"highest_filled": -7.37, "lowest_empty": -1.54}, "HSE06-D3(BJ)": {"highest_filled": -8.02, "lowest_empty": -1.37}}, "dipole_e_Å": -0.18}, {"state": "the path's start", "is": "a minimum", "energy_eV": 0.12, "lengths_Å": {"H97–C102": 3.51, "Ge101–O96": 3.74, "O96–H97": 0.98, "Ge101–C102": 1.94}}, {"state": "the saddle", "is": "a saddle", "energy_eV": 2.12, "lengths_Å": {"H97–C102": 1.17, "Ge101–O96": 2.77, "O96–H97": 1.66, "Ge101–C102": 2.4}, "angles_deg": {"O96–H97–C102": 167, "Ge101–C102–H97": 56, "H97–O96–Ge101": 45, "C102–Ge101–O96": 66}, "bonded_neighbours_Å": {"O96": "Si72 1.58", "H97": "C102 1.17", "Ge101": "O100 1.75, C106 1.90, C110 1.93, C102 2.40", "C102": "H103 1.09, H105 1.09, H104 1.10, H97 1.17, Ge101 2.40"}, "bader_charges_e": {"O96": -1.51, "H97": 0.2, "Ge101": 1.82, "C102": -0.26}, "gap_eV": {"r²SCAN+rVV10": 4.41, "HSE06-D3(BJ)": 5.53}, "dipole_e_Å": 0.49}, {"state": "the path's end", "is": "a minimum", "energy_eV": -0.35, "lengths_Å": {"H97–C102": 1.09, "Ge101–O96": 1.83, "O96–H97": 3.56, "Ge101–C102": 4.02}, "bonded_neighbours_Å": {"O96": "Si72 1.63, Ge101 1.83", "H97": "C102 1.09", "Ge101": "O100 1.80, O96 1.83, C106 1.91, C110 1.93", "C102": "H97 1.09, H104 1.09, H103 1.09, H105 1.09"}, "bader_charges_e": {"O96": -1.47, "H97": -0.03, "Ge101": 1.95, "C102": 0.11}, "gap_eV": {"r²SCAN+rVV10": 6.02, "HSE06-D3(BJ)": 6.9}, "dipole_e_Å": -0.21}, {"state": "the surface after the step", "is": "a minimum", "lengths_Å": {"Ge101–O96": 1.83}, "bonded_neighbours_Å": {"O96": "Si72 1.63, Ge101 1.83", "Ge101": "O100 1.79, O96 1.83, C106 1.91, C110 1.93"}, "bader_charges_e": {"O96": -1.47, "Ge101": 1.95}, "gap_eV": {"r²SCAN+rVV10": 6.04, "HSE06-D3(BJ)": 6.92}, "band_edges_from_the_vacuum_eV": {"r²SCAN+rVV10": {"highest_filled": -7.56, "lowest_empty": -1.52}, "HSE06-D3(BJ)": {"highest_filled": -8.26, "lowest_empty": -1.35}}, "dipole_e_Å": -0.17}, {"state": "the leaving gas", "is": "a molecule of CH₄", "lengths_Å": {"H97–C102": 1.09}, "bonded_neighbours_Å": {"H97": "C102 1.09", "C102": "H103 1.09, H104 1.09, H97 1.09, H105 1.09"}, "bader_charges_e": {"H97": 0.0, "C102": 0.0}, "homo_lumo_gap_eV": {"r²SCAN+rVV10": 9.68, "HSE06-D3(BJ)": 10.15}}]}, "structures": {"about": "Positions in Å of the reacting groups and the atoms that hold them, with the vacuum along +z. The slab is periodic in its plane, so two bonded atoms may be printed a cell apart. The minima and saddles are r²SCAN+rVV10's.", "the path's start": "Si72 8.26 6.46 14.71; O96 8.44 5.10 15.60; H97 9.39 4.91 15.75; O100 11.17 5.34 15.81; Ge101 11.60 5.19 17.60; C102 10.74 6.71 18.44; H103 11.18 7.64 18.09; H104 9.67 6.71 18.20; H105 10.85 6.66 19.52; C106 10.81 3.49 18.06; C110 13.53 5.24 17.64", "the saddle": "Si72 8.24 6.35 14.75; O96 8.43 5.09 15.69; H97 8.77 5.79 17.16; O100 11.28 5.37 15.82; Ge101 10.60 5.04 17.40; C102 8.80 6.44 18.13; H103 9.42 7.33 18.09; H104 7.76 6.74 17.97; H105 8.87 5.92 19.09; C106 10.06 3.25 17.74; C110 11.78 5.95 18.63", "the path's end": "Si72 8.26 6.50 14.73; O96 8.41 5.19 15.69; H97 5.38 4.55 17.44; O100 11.17 5.42 15.90; Ge101 9.73 5.14 16.95; C102 5.88 5.27 18.09; H103 6.22 6.12 17.51; H104 5.18 5.61 18.86; H105 6.73 4.78 18.57; C106 9.87 3.40 17.72; C110 9.51 6.67 18.11"}, "run_times": ["search for the lowest product with the learned potential PET-MAD and D3(BJ), 2 runs (113 to 118 atoms): 568 to 938 s each on 16 vCPUs (AMD EPYC, Intel Xeon).", "first guesses at the step's saddles with the learned potential PET-MAD and D3(BJ), 2 runs (113 to 118 atoms): 553 to 877 s each on 16 vCPUs (AMD EPYC).", "relaxations with a learned potential, and not DFT, 2 runs (108 to 113 atoms): 16 to 53 s each on one shared H100.", "checks of the proposed structures with the learned potential PET-MAD and D3(BJ), 3 runs (113 to 118 atoms): 47 to 104 s each on 8 vCPUs (Intel Xeon).", "search for the step's paths with the learned potential PET-MAD and D3(BJ) (113 atoms): 5,585 s on 16 vCPUs (AMD EPYC).", "searches for saddles and their ends with a learned potential, and not DFT, 3 runs (113 atoms): 18 to 79 s each on one shared H100.", "single points of a molecule or a capped cluster in HSE06-D3(BJ), ωB97M-V, r²SCAN+rVV10, in a triple-zeta basis, in PySCF, 5 runs (5 to 21 atoms): 11 to 187 s each on 8 vCPUs (AMD EPYC).", "CCSD(T) of a molecule or a capped cluster in a triple-zeta basis, with MP2 in a quadruple-zeta one, in PySCF, 4 runs (16 to 21 atoms): 140 to 509 s each on 16 vCPUs (AMD EPYC, Intel Xeon).", "CCSD(T) of a molecule or a capped cluster in a triple-zeta basis, with MP2 in a quadruple-zeta one, in PySCF (5 atoms): 8 s on 8 vCPUs (AMD EPYC)."]}